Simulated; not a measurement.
{"formula": "Sr3Pd2Au3", "space_group": "Cmcm", "property": "optical response and colour of a metal", "method": {"name": "r²SCAN", "program": "dft", "known_error": "In our tests on 21 metals, its reflectance near 633 nm missed the measured one by 4 percentage points in the median, but by 19 to 28 in copper, TiN and AuAl₂, and in an earlier test by 38 in VN."}, "notes": ["The spectrum is that of independent particles, without local fields or spin–orbit coupling. The free electrons' damping isn't calculated, but taken as 0.1 eV. The transitions between bands are smeared by 0.1 eV, and their lifetimes, which would smooth peaks and dips, are left out.", "A reflectance is a flat surface's at normal incidence, and the colour is that of its mirror reflection in daylight. They and ε are means over polarisations. The film is free-standing and has that mean ε, and the sunlight is AM1.5G. The sphere is far smaller than the wavelength, and a value for a range is a mean over photon energy.", "r²SCAN puts the filled d bands of Au too high, so any transitions from them begin too low, in a true metal by some tenths of an eV.", "The lowest plasmon is taken as the first energy at which ε₁ rises through zero with an ε₂ under 2, or under 5 if that zero is sharp. The strongest peak of energy loss can lie far higher. Over 8 eV ε₁ often grazes zero, so the plasmon can be many eV wide, and another zero could have counted. Its energy hasn't been tested against measurement."], "values": {"unscreened_plasma_energy_of_free_electrons_eV": 3.07, "least_unscreened_plasma_energy_over_polarisations_eV": 2.66, "polarisation_of_plasmon_and_onset": "along c", "lowest_plasmon_eV": 8.44, "interband_onset_eV": null, "reflectance_percent": {"450 nm": 41, "550 nm": 42, "633 nm": 48, "650 nm": 49}, "permittivity_at_633_nm": {"ε1": -2.3, "ε2": 11}, "interband_ε2": {"0.5 eV": 54, "0.75 eV": 38, "1 eV": 22, "1.25 eV": 13, "1.5 eV": 13, "2 eV": 10, "3 eV": 7.6, "5 eV": 4.6}, "plasmonic_quality_−ε1/ε2_at_633_nm": 0.21, "colour_CIELAB": {"L*": 71, "a*": 3, "b*": 2, "C*": 4}, "sunlight_absorbed_by_an_opaque_piece_percent": 49, "daylight_through_a_10_nm_film_percent": 42, "width_of_hyperbolic_range_eV": 0.0, "absorption_of_a_small_sphere_in_water_um2_per_um3": {"400 to 700 nm": 25, "700 to 1350 nm": 9.6}, "mean_interband_ε2_from_800_to_2500_nm": 26}, "structure": {"cell": {"a": 4.492, "b": 11.298, "c": 16.335}, "sites": [["Sr", "4c", 0, 0.1084, 0.25], ["Sr", "8f", 0, 0.3814, 0.0902], ["Pd", "8f", 0, 0.3178, 0.618], ["Au", "4c", 0, 0.8269, 0.25], ["Au", "8f", 0, 0.0926, 0.0535]], "relaxed_in": "r²SCAN", "starting_structure": "a calculated one from the Alexandria database"}, "ground_state": {"method": "r²SCAN", "program": "dft", "energy_above_hull_meV_per_atom": 26, "magnetic_order": "none"}, "notes_on_the_results": {"notes": ["The free electrons' plasma energy is 3.07 eV (2.9 along a, 2.7 along b and 3.6 along c). The plasmon is given for light polarised along c, where the crystal conducts best. That polarisation's ε₁ first rises through zero at 2.06 eV, but with an ε₂ of 8.8 that is too damped to count as a plasmon. The lowest zero that is sharp, or has little loss, is the plasmon at 8.44 eV.", "For light polarised along c, the ε₂ of the transitions between bands is already over 1 at 0.3 eV, the lowest energy that is looked at, so no onset is given. A clear window, in which it stays under 1 just above the plasmon, is looked for only where the plasmon lies under 5 eV.", "At 633 nm, by axis, ε is −5.0 + 14i along a, −0.96 + 10i along b and −0.91 + 9.7i along c. Depending on the polarisation, it reflects 56% along a, 45% along b and 44% along c, a contrast of 13 points by the unrounded values.", "The absorption of a small sphere of it in water has no strong, clear peak between 0.5 and 5 eV, but rises to 80 μm² per μm³ by 5 eV. The sphere's plasmon needs ε₁ near −3.5 and a small ε₂.", "From 3.62 eV to 5.09 eV, ε₁ is negative for one polarisation and positive for another, and that is the widest of several such stretches. But to count as hyperbolic it has to be larger in size than ε₂ in both, and no such range is 0.05 eV wide. Within that stretch it comes nearest at 3.71 eV, where ε is 0.56 + 5.1i along a, −0.69 + 6.8i along b and −0.27 + 5.6i along c."]}, "run_times": {"this_property": ["r²SCAN single point with independent-particle optics (16 atoms, 160 k-points, 40-point k-mesh for the optics, 289 bands, k·p interpolation between the k-points): 4.8 min on 4 vCPUs (Intel Xeon 6975P-C)."]}}